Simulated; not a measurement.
{"formula": "GaAlN2", "space_group": "P3m1", "property": "large polarons", "method": {"name": "r²SCAN, by Fröhlich's model and Feynman's solution of it, from the band masses, the Born charges and the vibrations at Γ", "program": "dft", "known_error": "In our tests on six simple semiconductors and halides, the electrons' coupling lay within 20% of the value that follows from measurements in five (listed by Devreese, arXiv:cond-mat/0004497) and was half of it in CuCl (whose measured phonon we took from memory), and holes, edges of d or f bands and compounds of Pb, Bi or Po weren't tested."}, "notes": ["Masses are in electron masses, at the polar phonons' energy from each band edge, and α is the Fröhlich coupling. The model leaves out short-range forces, which can trap a carrier whatever its α.", "The remaining notes are on the crystal's structure and ground state.", "The gap in r²SCAN is typically 20 to 30% too narrow, by our tests."], "values": {"electron_frohlich_coupling": 0.574, "electron_polaron_binding_meV": 58, "electron_polaron_mass_m_e": 0.28, "hole_frohlich_coupling": 1.38, "hole_polaron_binding_meV": 142, "hole_polaron_mass_m_e": 2.1, "mean_longitudinal_polar_phonon_meV": 101}, "structure": {"cell": {"a": 3.143, "c": 5.093}, "sites": [["Ga", "1a", 0, 0, 0], ["Al", "1b", "1/3", "2/3", 0.498], ["N", "1a", 0, 0, 0.3852], ["N", "1b", "1/3", "2/3", 0.8698]], "relaxed_in": "r²SCAN", "starting_structure": "a calculated one from the Materials Project"}, "ground_state": {"method": "r²SCAN", "program": "dft", "energy_above_hull_meV_per_atom": 8, "magnetic_order": "none"}, "notes_on_the_results": {"notes": ["ε∞ is 4.76 and ε₀ is 8.95, and 1/ε∞ − 1/ε₀, as a mean over directions, is 0.0984. The longitudinal polar modes that screen most lie at about 103 meV.", "Electrons, at Γ: the conductivity mass is 0.25, and α uses ⟨√m⟩² = 0.25. Summed over the polar modes, α is 0.57, and with a mean phonon of 101 meV the length √(ħ/2mω) is 12.3 Å. The polaron is bound by 58.4 meV, and its mass is 0.28.", "Holes, at Γ: the conductivity mass is 1.6, and α uses ⟨√m⟩² = 1.5, over 2 bands. Summed over the polar modes, α is 1.38, and with a mean phonon of 101 meV the length √(ħ/2mω) is 5.1 Å. That is only a few atomic spacings, so the model's values are rough. The polaron is bound by 142 meV, and its mass is 2.1. By direction and band, the masses run from about 0.44 to 3.8 or more, so one mass stands for them only roughly."]}, "run_times": {"this_property": ["r²SCAN DFPT Γ-point phonons, permittivity and Born charges with their ground state (4 atoms, 243 k-points, 400-point k-mesh for the field's response in a reduced basis): 42 s on 4 vCPUs (AMD EPYC).", "r²SCAN single point with band energies (4 atoms, 243 k-points, bands at 56 k-points): 2 s on 4 vCPUs (AMD EPYC).", "Together these used 2.9 vCPU-minutes."]}}